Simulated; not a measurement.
{"formula": "Co(IO3)2", "space_group": "P2_1", "property": "phonon spectrum", "method": {"name": "harmonic phonons by finite displacements in r²SCAN", "program": "The DFT code for the forces and phonopy 4.13 for the dynamical matrices, with our own scripts for the force constants, their interpolation and the sums", "known_error": "In our tests of r²SCAN on magnetic insulators, mostly with a U, the highest optical frequency at Γ, without any longitudinal shift, was typically 1% from the measured one and at worst 35% (17 crystals), and the entropy, which lacks the spins' part, up to 22% too low (4). Those tests had phonopy's usual interpolation, and not this one, which hasn't been tested against measurement. It's least sure for the softest sound waves, which it can make too stiff or too soft, and so for the displacements, above all in layers, chains or molecules."}, "notes": ["The force constants are from frozen waves at 8 distinct wavevectors, on a superlattice that is at least 10 Å across. One further wave was calculated apart, and the interpolation doesn't use it.", "The LO–TO splitting is from Born charges and ε∞ found by perturbation theory with PBEsol+U, on the crystal as relaxed in PBEsol+U, with a U of 3.32 eV on Co, so the longitudinal modes and the highest frequency are less sure than the rest.", "The optical frequencies at Γ are without the shift of the longitudinal modes.", "The sums over the modes are given whether or not the crystal survives to each temperature, and leave out anharmonicity, thermal expansion and the spins' part.", "An instability between the calculated wavevectors could be missed, as could a weak one to a uniform strain.", "The Debye temperature is that of a Debye spectrum with the same mean frequency, and can lie far from the usual one, which rests on the sound waves.", "Wavevectors q are in the reciprocal axes of the conventional cell.", "The values leave out spin–orbit coupling.", "The remaining notes are on the crystal's structure and ground state.", "r²SCAN can choose the wrong magnetic order, or give one to a crystal that really has none."], "caution": "The crystal's structure or ground state is in some doubt; see the notes after the results.", "structure": {"cell": {"a": 5.505, "b": 5.097, "c": 9.442, "beta": 90.24}, "sites": [["Co", "2a", 0.2333, 0, 0.246], ["I", "2a", 0.2613, 0.4339, 0.5677], ["I", "2a", 0.2678, 0.9118, 0.9009], ["O", "2a", 0.0164, 0.7681, 0.376], ["O", "2a", 0.088, 0.7144, 0.7772], ["O", "2a", 0.1489, 0.7866, 0.0678], ["O", "2a", 0.3384, 0.2192, 0.4198], ["O", "2a", 0.4491, 0.2245, 0.1047], ["O", "2a", 0.4663, 0.2817, 0.6964]], "relaxed_in": "r²SCAN", "starting_structure": "a calculated one from the Materials Project"}, "values": {"has_imaginary_modes": false, "highest_frequency_cm-1": 799, "optical_frequencies_at_gamma_cm-1": [64, 72, 88, 89, 105, 112, 118, 127, 140, 151, 152, 158, 166, 172, 174, 178, 194, 201, 204, 208, 223, 232, 234, 243, 254, 257, 271, 317, 318, 332, 344, 347, 359, 385, 387, 406, 413, 415, 436, 673, 690, 700, 703, 706, 714, 723, 737, 749, 758, 776, 790], "highest_longitudinal_frequency_at_gamma_cm-1": 799, "frequencies_at_zone_boundary_cm-1": {"q = (0, 0, 1/2)": [38, 40, 46, 49, 71, 81, 88, 98, 110, 125, 126, 128, 138, 149, 152, 167, 175, 180, 189, 196, 200, 209, 216, 225, 229, 235, 247, 255, 256, 276, 317, 322, 342, 348, 349, 365, 390, 392, 410, 412, 419, 435, 675, 689, 700, 710, 712, 723, 739, 743, 761, 776, 787, 793], "q = (0, 1/2, 1/2)": [47, 47, 64, 64, 73, 73, 102, 102, 107, 107, 134, 134, 142, 142, 151, 151, 176, 176, 189, 189, 208, 208, 222, 222, 239, 239, 248, 248, 268, 268, 320, 320, 334, 334, 360, 360, 384, 384, 416, 416, 442, 442, 683, 683, 704, 704, 714, 714, 730, 730, 760, 760, 776, 776], "q = (1/2, 0, 1/2)": [50, 63, 72, 85, 89, 91, 93, 95, 105, 111, 123, 130, 133, 140, 144, 156, 168, 176, 185, 192, 197, 208, 209, 212, 230, 240, 253, 266, 269, 271, 312, 324, 335, 349, 355, 362, 394, 400, 408, 412, 420, 424, 677, 681, 704, 707, 719, 730, 751, 752, 758, 769, 782, 786], "q = (1/2, 1/2, 1/2)": [56, 56, 71, 71, 81, 81, 97, 97, 113, 113, 129, 129, 147, 147, 156, 156, 166, 166, 196, 196, 213, 213, 222, 222, 228, 228, 250, 250, 271, 271, 311, 311, 333, 333, 362, 362, 395, 395, 408, 408, 425, 425, 690, 690, 703, 703, 718, 718, 741, 741, 757, 757, 778, 778], "q = (0, 1/2, 0)": [58, 58, 63, 63, 79, 79, 92, 92, 104, 104, 130, 130, 142, 142, 157, 157, 178, 178, 189, 189, 209, 209, 223, 223, 231, 231, 252, 252, 267, 267, 316, 316, 342, 342, 359, 359, 382, 382, 415, 415, 446, 446, 680, 680, 700, 700, 713, 713, 738, 738, 760, 760, 775, 775], "q = (1/2, 0, 0)": [58, 60, 72, 74, 78, 84, 93, 103, 112, 119, 124, 126, 131, 139, 144, 149, 171, 180, 187, 197, 199, 205, 214, 216, 230, 235, 254, 264, 266, 270, 316, 325, 335, 335, 354, 368, 394, 397, 410, 413, 420, 422, 687, 698, 702, 705, 714, 719, 749, 751, 763, 770, 781, 783], "q = (1/2, 1/2, 0)": [60, 60, 75, 75, 87, 87, 100, 100, 123, 123, 126, 126, 133, 133, 149, 149, 166, 166, 196, 196, 211, 211, 222, 222, 231, 231, 255, 255, 269, 269, 314, 314, 334, 334, 360, 360, 394, 394, 409, 409, 425, 425, 684, 684, 706, 706, 722, 722, 746, 746, 755, 755, 776, 776]}, "dispersion_cm-1": {"(ζ, 0, 0)": {"ζ = 0": [0, 0, 0, 64, 72, 88, 89, 105, 112, 118, 127, 140, 151, 152, 158, 166, 172, 175, 178, 194, 202, 204, 209, 224, 232, 235, 243, 255, 271, 271, 317, 331, 336, 344, 347, 365, 387, 387, 406, 415, 423, 438, 677, 690, 703, 703, 714, 723, 737, 749, 758, 775, 787, 793], "ζ = 1/4*": [36, 37, 63, 67, 76, 89, 94, 99, 107, 120, 130, 136, 137, 142, 152, 160, 175, 180, 185, 194, 200, 201, 206, 224, 228, 234, 253, 260, 268, 269, 318, 327, 333, 340, 351, 367, 389, 394, 407, 412, 421, 433, 686, 692, 703, 705, 715, 717, 741, 753, 757, 775, 783, 789], "ζ = 1/2": [58, 60, 72, 74, 78, 84, 93, 103, 112, 119, 124, 126, 131, 139, 144, 149, 171, 180, 187, 197, 199, 205, 214, 216, 230, 235, 254, 264, 266, 270, 316, 325, 335, 335, 354, 368, 394, 397, 410, 413, 420, 422, 687, 698, 702, 705, 714, 719, 749, 751, 763, 770, 781, 783]}, "(0, ζ, 0)": {"ζ = 0": [0, 0, 0, 64, 72, 88, 89, 106, 112, 119, 127, 140, 151, 152, 158, 167, 174, 174, 179, 195, 201, 205, 208, 223, 234, 234, 243, 254, 257, 272, 318, 330, 332, 347, 355, 359, 385, 391, 407, 413, 436, 458, 673, 691, 700, 705, 706, 716, 730, 749, 756, 773, 776, 790], "ζ = 1/4*": [31, 36, 49, 62, 81, 84, 89, 102, 106, 110, 132, 133, 145, 147, 158, 163, 177, 180, 185, 191, 199, 209, 213, 224, 231, 235, 247, 257, 259, 271, 316, 324, 336, 346, 358, 359, 384, 384, 412, 414, 439, 454, 676, 687, 698, 705, 709, 714, 732, 745, 755, 771, 773, 783], "ζ = 1/2": [58, 58, 63, 63, 79, 79, 92, 92, 104, 104, 130, 130, 142, 142, 157, 157, 178, 178, 189, 189, 209, 209, 223, 223, 231, 231, 252, 252, 267, 267, 316, 316, 342, 342, 359, 359, 382, 382, 415, 415, 446, 446, 680, 680, 700, 700, 713, 713, 738, 738, 760, 760, 775, 775]}, "(0, 0, ζ)": {"ζ = 0": [0, 0, 0, 64, 72, 88, 89, 105, 112, 118, 127, 140, 151, 152, 161, 166, 172, 174, 178, 194, 202, 204, 209, 223, 232, 235, 243, 256, 271, 274, 317, 320, 344, 345, 347, 362, 387, 405, 406, 413, 415, 437, 675, 690, 702, 703, 714, 723, 737, 749, 758, 775, 788, 797], "ζ = 1/4*": [22, 24, 39, 56, 67, 79, 98, 106, 107, 121, 127, 133, 143, 150, 156, 167, 171, 181, 184, 191, 205, 207, 212, 223, 231, 235, 243, 256, 265, 275, 317, 321, 343, 346, 349, 363, 388, 399, 410, 411, 417, 436, 675, 690, 700, 707, 713, 723, 738, 746, 760, 776, 788, 795], "ζ = 1/2": [38, 40, 46, 49, 71, 81, 88, 98, 110, 125, 126, 128, 138, 149, 152, 167, 175, 180, 189, 196, 200, 209, 216, 225, 229, 235, 247, 255, 256, 276, 317, 322, 342, 348, 349, 365, 390, 392, 410, 412, 419, 435, 675, 689, 700, 710, 712, 723, 739, 743, 761, 776, 787, 793]}}, "density_of_states": {"bin_width_cm-1": 40, "percent_of_modes": [1, 8, 9, 11, 8, 11, 7, 3, 7, 6, 7, 0, 0, 0, 0, 0, 0, 10, 6, 6]}, "mean_frequency_cm-1": 334, "mean_frequency_by_element_cm-1": {"Co": 197, "I": 196, "O": 403}, "debye_temperature_of_the_mean_frequency_K": 640, "widest_gap_cm-1": 215, "branch_groups": [{"branches": 30, "range_cm-1": [0, 278], "kinetic_energy_percent": {"O": 49, "I": 33, "Co": 18}}, {"branches": 6, "range_cm-1": [311, 368], "kinetic_energy_percent": {"O": 88}}, {"branches": 6, "range_cm-1": [382, 458], "kinetic_energy_percent": {"O": 89}}, {"branches": 12, "range_cm-1": [673, 799], "kinetic_energy_percent": {"O": 90, "I": 10}}], "zero_point_energy_meV_per_atom": 62.1, "vibrational_free_energy_meV_per_atom": {"50 K": 62, "100 K": 59, "200 K": 47, "298 K": 27, "600 K": -72, "1000 K": -258}, "vibrational_entropy_J_per_K_mol_atoms": {"50 K": 2.3, "100 K": 7.1, "200 K": 16.1, "298 K": 23.3, "600 K": 38.4, "1000 K": 50.5}, "isochoric_heat_capacity_J_per_K_mol_atoms": {"50 K": 4.4, "100 K": 9.9, "200 K": 16.2, "298 K": 19.5, "600 K": 23.2, "1000 K": 24.3}, "isochoric_specific_heat_at_298_K_J_per_g_K": 0.429, "mean_on_site_force_constant_N_per_m": {"Co": 162, "I": 580, "O": 205}, "rms_displacement_along_one_axis_at_298_K_Å": {"Co": 0.095, "I": 0.088, "O": 0.118}, "rms_displacement_along_one_axis_at_0_K_Å": {"Co": 0.044, "I": 0.035, "O": 0.065}, "rms_displacement_by_axis_at_298_K_Å": {"Co": {"a": 0.084, "b": 0.115, "c": 0.084}, "I": {"a": 0.086, "b": 0.091, "c": 0.086}, "O": {"a": 0.11, "b": 0.13, "c": 0.113}}}, "ground_state": {"method": "r²SCAN", "program": "dft", "energy_above_hull_meV_per_atom": 17, "magnetic_order": "ferromagnetic"}, "notes_on_the_results": {"notes": ["For the interpolation, each force constant, apart from the dipoles' part, which is summed by Ewald's method, is shared among its pair's periodic images, with weights that fall as the seventh power of their distance, and the shares are then adjusted to meet Born and Huang's conditions of rotational invariance and zero stress. That leaves the modes at the superlattice's own wavevectors as they were calculated.", "Calculated apart, the lowest mode is 17 cm⁻¹ at q = (1/8, 0, 0), where the interpolation gives 18.", "The zone's boundary is listed only where a wave doubles the cell. The softest mode there has 69% of its kinetic energy on I and 24% on O. O moves furthest.", "The forces are those of its calculated ferromagnetic order at 0 K.", "The dispersion's lines are in the reciprocal axes of the conventional cell, and run from Γ up to the wave that doubles the primitive cell. A point with * is interpolated, which is least sure for the lowest branches, and can make a real mode imaginary, or an imaginary one real. At ζ = 0 the longitudinal modes have their shift for that direction.", "The remaining notes are on the crystal's structure and ground state.", "Without a U, the gap in r²SCAN of a compound with moments on an open d shell can be several times too narrow."]}, "run_times": {"this_property": ["r²SCAN single point, 272 runs (spin-polarised): from 28 s (18 atoms, 144 k-points) to 14 min (144 atoms, 18 k-points) on 16 vCPUs (AMD EPYC), summing to 13 h.", "PBEsol+U single point, 4 runs (18 atoms, spin-polarised): from 14 s (24 k-points, light settings) to 33 s (36 k-points) on 4 vCPUs (AMD EPYC), summing to 85 s.", "PBEsol+U single point (18 atoms, 150 k-points, spin-polarised): 22 s on 16 vCPUs (AMD EPYC).", "PBEsol+U search for the lowest filling of the orbitals, 2 runs (18 atoms, 12 k-points, spin-polarised, light settings): 16 s to 3.0 min each on 4 vCPUs (AMD EPYC).", "PBEsol+U relaxation (18 atoms, 36 k-points, spin-polarised, 8 steps): 30 s on 16 vCPUs (AMD EPYC).", "PBEsol+U single point with band energies, 3 runs (18 atoms, 150 k-points, spin-polarised): from 23 s (bands at 9 k-points) to 36 s (bands at 93 k-points) on 16 vCPUs (AMD EPYC), summing to 90 s.", "PBEsol+U DFPT permittivity and Born charges with their ground state (18 atoms, 60 k-points, 144-point k-mesh for the field's response in a reduced basis, spin-polarised): 4.5 min on 16 vCPUs (AMD EPYC).", "phonopy, phonon spectrum and thermal properties from given force constants (18 atoms): 5 s on 4 vCPUs (AMD EPYC).", "phonopy, phonon spectrum and thermal properties from given force constants (18 atoms): 40 s on 1 vCPU (Intel Xeon).", "phonopy, phonon density of states from given force constants (18 atoms): 12 s on 1 vCPU (Intel Xeon).", "phonopy, phonon dispersion from given force constants (18 atoms): 1 s on 1 vCPU (Intel Xeon).", "Together these used 207 vCPU-hours."]}}